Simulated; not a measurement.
{"formula": "CdSnP2", "space_group": "I-42d", "property": "the electronic permittivity and Born charges in a chosen functional, on the same structure", "method": {"name": "the electrons' response, starting from the crystal as relaxed in r²SCAN+rVV10", "program": "our DFT code", "settings": {"functional": "pbesol"}, "run_in": "PBEsol", "as_run": ["Our DFT code calculated the response to a field by perturbation theory in PBEsol, on the structure from r²SCAN+rVV10."], "by_quantity": ["birefringence: PBEsol, on the structure from r²SCAN+rVV10, of the electrons alone, at long wavelengths; in size", "electronic permittivity: PBEsol, on the structure from r²SCAN+rVV10", "refractive index: PBEsol, on the structure from r²SCAN+rVV10, of the electrons alone, at long wavelengths"], "in_general": "Perturbation theory in the chosen functional, with no U, gives the electrons' response to a uniform field, with local fields and exchange and correlation. The structure and magnetic order stay the ground state's, so a difference between functionals is the electrons' alone. Against about 20 crystals' measurements, the mean permittivity in PBEsol was typically 10% high, in r²SCAN 4% high and in HSE06 2% off, more at narrow gaps. Our DFT code, or in a repeat VASP, gives the permittivity and the Born charges, and our own scripts impose the crystal's symmetry and the charges' sum rule, and take square roots for the indices."}, "notes": ["Our DFT code calculated the response to a field by perturbation theory in PBEsol, on the structure from r²SCAN+rVV10."], "values": {"electronic_permittivity_in_PBEsol": 13.19, "refractive_index_in_PBEsol": 3.632, "birefringence_in_PBEsol": 0.088}, "structure": {"cell": {"a": 5.911, "c": 11.551}, "sites": [["Cd", "4a", 0, 0, 0], ["Sn", "4b", 0, 0, 0.5], ["P", "8d", 0.2571, 0.25, 0.125]], "relaxed_in": "r²SCAN+rVV10", "starting_structure": "a calculated one from the Materials Project"}, "notes_on_the_results": {"notes": ["Electronic permittivity ε∞, with the ions held: 12.98 in the plane of a and b and 13.62 along c, with a mean of 13.19. Well below the gap and above the vibrations, the mean gives a refractive index of 3.632, and the birefringence is 0.088, with the higher index for a field along c.", "Born charges in e, as means over directions: Cd +2.04, Sn +2.63, P −2.33 (principal values −2.61, −2.22 and −2.16)."]}, "run_times": {"this_calculation": ["Our DFT code, PBEsol single point (8 atoms, 147 k-points): 4 s on 4 vCPUs (AMD EPYC).", "Our DFT code, PBEsol DFPT permittivity and Born charges with their ground state (8 atoms, 147 k-points, 256-point k-mesh for the field's response in a reduced basis): 1.9 min on 4 vCPUs (AMD EPYC).", "Our DFT code, PBEsol DFPT permittivity and Born charges with their ground state (8 atoms, 432 k-points, 2,464-point non-uniform k-mesh for the field's response in a reduced basis): 6.4 min on 16 vCPUs (AMD EPYC).", "Together these used 1.8 vCPU-hours."]}}